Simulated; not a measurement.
{"formula": "C6H5AsN2S2", "space_group": "P-1", "property": "Bader charges", "method": {"name": "r²SCAN+rVV10, with Bader's analysis of the density", "program": "our DFT code", "known_error": "In our tests on over 100 crystals, our DFT code's and VASP's mean charges of an element differed by 0.01 e in the median, and by about 0.3 e at most, in perchlorates, where our DFT code's match a calculation with all the electrons."}, "notes": ["Sites are numbered by element in the order of the structure's list, and are given only where an element's atoms differ by 0.05 e or more.", "A Bader charge is not an oxidation state: in a salt it's usually smaller, and in an alloy it also counts how the atoms share the space.", "Our own script averages the atoms' charges, and gives any maximum of the density on a bond between two like atoms of a non-metal or metalloid to those atoms."], "caution": "The crystal's structure or ground state is in some doubt; see the notes after the results.", "values": {"mean_charges_e": {"C": -0.1, "H": 0.07, "As": 1.07, "N": -1.45, "S": 1.05}, "charges_of_unlike_sites_e": {"C1": -0.05, "C2": -0.05, "C3": -0.05, "C4": -0.05, "C5": -0.36, "C6": -0.04, "S1": 1.81, "S2": 0.29}, "mean_basin_volumes_Å3": {"C": 11.4, "H": 6.4, "As": 22.3, "N": 16.9, "S": 21.4}}, "structure": {"cell": {"a": 5.029, "b": 8.313, "c": 9.779, "alpha": 101.22, "beta": 92.08, "gamma": 94.59}, "sites": [["C", "2i", 0.0796, 0.4898, 0.1758], ["C", "2i", 0.0835, 0.7298, 0.3603], ["C", "2i", 0.1313, 0.3448, 0.5822], ["C", "2i", 0.1357, 0.5844, 0.7669], ["C", "2i", 0.1877, 0.6478, 0.2385], ["C", "2i", 0.2418, 0.5014, 0.6466], ["H", "2i", 0.1614, 0.4241, 0.0818], ["H", "2i", 0.1713, 0.8512, 0.4114], ["H", "2i", 0.2112, 0.2807, 0.4872], ["H", "2i", 0.2192, 0.707, 0.816], ["H", "2i", 0.4091, 0.5608, 0.603], ["As", "2i", 0.4696, 0.7472, 0.1397], ["N", "2i", 0.255, 0.8872, 0.0658], ["N", "2i", 0.4335, 0.1088, 0.2831], ["S", "2i", 0.2369, 0.0628, 0.1513], ["S", "2i", 0.3627, 0.0299, 0.6859]], "relaxed_in": "r²SCAN+rVV10", "starting_structure": "a measured one from the Crystallography Open Database"}, "ground_state": {"method": "r²SCAN+rVV10", "program": "our DFT code", "energy_above_hull_meV_per_atom": 341, "magnetic_order": "none"}, "notes_on_the_results": {"notes": ["The remaining notes are on the crystal's structure and ground state.", "In our tests on crystals of molecules, so narrow a gap in r²SCAN+rVV10 was typically 25 to 40% narrower than HSE06's, which may itself be too narrow."]}, "run_times": {"this_property": ["Our DFT code, r²SCAN+rVV10 single point with Bader charges (32 atoms, 108 k-points): 24 s on 16 vCPUs (AMD EPYC)."]}}